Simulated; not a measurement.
{"formula": "SnI2", "space_group": "C2/m", "property": "dielectric response", "method": {"name": "r²SCAN perturbation theory for the field, and r²SCAN+rVV10 finite displacements for the vibrations, at 0 K", "program": "dft", "known_error": "In our tests against measurements, in r²SCAN, electronic permittivities of main-group and closed-shell compounds were typically 4% too high (65 crystals)."}, "notes": ["The indices and the reflectance, at normal incidence, hold well below the gap and above the vibrations, and the polarisability is by Clausius and Mossotti's relation. A single permittivity is a mean over directions, and the single index and the reflectance follow from the mean electronic permittivity. The principal indices are listed lowest first, and the birefringence is their spread.", "Tensors have x along a and y in the plane of a and b, and a Born tensor is that of the atom at its site's listed position, with a row for each direction of the field. An element's sites are numbered in the structure's order.", "The listed frequencies are harmonic, at Γ and transverse, with each degenerate set given once. Stability away from Γ wasn't calculated.", "The values leave out spin–orbit coupling.", "The remaining notes are on the crystal's structure and ground state.", "The gap of a halide in r²SCAN+rVV10 is typically 25 to 35% too narrow, by our tests.", "With spin–orbit coupling a gap in r²SCAN+rVV10 is usually too narrow, so it needn't be nearer the real one than the gap without."], "caution": "Some of these results are doubtful; see the notes after them.", "structure": {"cell": {"a": 14.224, "b": 4.447, "c": 10.924, "beta": 92.15}, "sites": [["Sn", "2a", 0, 0, 0], ["Sn", "4i", 0.267, 0, 0.308], ["I", "4i", 0.0787, 0, 0.7308], ["I", "4i", 0.3528, 0, 0.9224], ["I", "4i", 0.3604, 0, 0.5609]], "relaxed_in": "r²SCAN+rVV10", "starting_structure": "a calculated one from the Materials Project"}, "values": {"static_permittivity": null, "electronic_permittivity": 7.42, "ionic_permittivity": null, "refractive_index": 2.72, "principal_refractive_indices": [2.582, 2.717, 2.868], "birefringence": 0.286, "reflectance_below_the_gap": 0.214, "electronic_polarisability_Å3_per_formula_unit": 18.7, "static_permittivity_tensor": null, "electronic_permittivity_tensor": [[6.7, 0, -0.16], [0, 8.22, 0], [-0.16, 0, 7.35]], "born_charges_e": [{"site": "Sn1", "mean": 4.31, "tensor": [[4.03, 0, -1.22], [0, 4.78, 0], [0.35, 0, 4.12]]}, {"site": "Sn2", "mean": 3.9, "tensor": [[3.05, 0, 0.2], [0, 4.96, 0], [-0.65, 0, 3.69]]}, {"site": "I1", "mean": -2.06, "tensor": [[-2.08, 0, 1.29], [0, -2.27, 0], [1.48, 0, -1.84]]}, {"site": "I2", "mean": -2.26, "tensor": [[-1.99, 0, -1.01], [0, -3.1, 0], [-1.22, 0, -1.68]]}, {"site": "I3", "mean": -1.73, "tensor": [[-1.0, 0, 0.13], [0, -1.97, 0], [0.21, 0, -2.24]]}], "infrared_active_frequencies_cm-1": [18, 28, 41, 48, 54, 56, 69, 78, 84, 103, 122, 135], "permittivity_that_each_adds": null, "other_optical_frequencies_cm-1": [23, 31, 56, 63, 69, 78, 81, 85, 89, 94, 110, 125], "highest_polar_longitudinal_frequency_cm-1": 142}, "ground_state": {"method": "r²SCAN+rVV10", "program": "dft", "energy_above_hull_meV_per_atom": 0, "magnetic_order": "none"}, "notes_on_the_results": {"notes": ["Light that passes straight through the layers has indices of 2.697 and 2.868, which differ by 0.171.", "The static permittivity is too unsure to count as a result. A polar vibration, at 18 cm⁻¹, is too near zero to tell whether the crystal would distort, since for such a vibration a real frequency under 20 cm⁻¹ can't be told from an imaginary one. As calculated, the static permittivity would be 137 along b, and from 19.1 to 32.4 in the plane of a and c, with a mean of 62.8. The polar vibrations' mean frequency, weighted by what each adds and taken over inverse squares, is only roughly 23 cm⁻¹.", "The lowest optical vibration's kinetic energy is 50% Sn and 50% I, and the highest one's 56% Sn and 44% I.", "The structure's symmetry forbids piezoelectricity."]}, "run_times": {"this_property": ["r²SCAN+rVV10 finite-difference Γ-point phonons with their ground state (9 atoms, 48 k-points): 70 s on 16 vCPUs (AMD EPYC).", "r²SCAN DFPT permittivity and Born charges with their ground state (9 atoms, 48 k-points, further k-points of its own for the field's response): 21 s on 16 vCPUs (AMD EPYC).", "Together these used 24 vCPU-minutes."]}}